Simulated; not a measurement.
{"formula": "Pb3Bi2Se6", "space_group": "R-3m", "property": "electric field gradients and quadrupole couplings", "method": {"name": "r²SCAN+rVV10", "program": "dft", "known_error": "In our tests on 74 crystals, 83 quadrupole couplings of various elements lay typically 10% from the measured ones, and within 25% four times in five, though small ones can be far off."}, "notes": ["The gradients are for atoms at rest. Vzz is the tensor's principal value of largest size. A coupling is the size of eQVzz/h, for the isotope's tabulated quadrupole moment Q (Stone, IAEA, INDC(NDS)-0833, 2021, and for Bi arXiv:2503.19488). A site's number counts its element's sites in the structure's order. The gradients are calculated with harder PAW data than usual, which can change the gradients at elements other than Bi by about a tenth.", "Spin–orbit coupling is left out, which can move the gradients at and beside Pb and Bi. In our tests it moved some heavy elements' by next to nothing, and Bi's in Bi₂Se₃ by over half.", "The remaining notes are on the crystal's structure and ground state.", "The ground state's two gaps alone don't show whether spin–orbit coupling has inverted the bands.", "Without spin–orbit coupling, the gap in r²SCAN+rVV10 of a compound of Pb, Bi or Po can be far wider than the real one, as it is in PbTe and Bi₂Te₃.", "With spin–orbit coupling a gap in r²SCAN+rVV10 is usually too narrow, unless the bands are inverted, so it needn't be nearer the real one than the gap without."], "values": {"sites": {"Pb1": {"Vzz_1e21_V_per_m2": -0.89, "asymmetry": 0.0}, "Pb2": {"Vzz_1e21_V_per_m2": -0.97, "asymmetry": 0.0}, "Bi": {"Vzz_1e21_V_per_m2": 0.39, "asymmetry": 0.0, "Vzz_axis": "along c", "isotope": "209Bi", "quadrupole_coupling_size_MHz": 4.02, "highest_NQR_line_MHz": 0.669}, "Se1": {"Vzz_1e21_V_per_m2": 3.9, "asymmetry": 0.0}, "Se2": {"Vzz_1e21_V_per_m2": -6.92, "asymmetry": 0.0}, "Se3": {"Vzz_1e21_V_per_m2": 2.79, "asymmetry": 0.0}}}, "structure": {"cell": {"a": 4.243, "c": 61.252}, "sites": [["Pb", "3a", 0, 0, 0], ["Pb", "6c", 0, 0, 0.2737], ["Bi", "6c", 0, 0, 0.4535], ["Se", "6c", 0, 0, 0.0891], ["Se", "6c", 0, 0, 0.1889], ["Se", "6c", 0, 0, 0.363]], "relaxed_in": "r²SCAN+rVV10", "starting_structure": "a calculated one, made by putting other elements into a structure from the Materials Project or the Crystallography Open Database and relaxing it with the learned potential PET-OMat"}, "ground_state": {"method": "r²SCAN+rVV10", "program": "dft", "energy_above_hull_meV_per_atom": 4, "magnetic_order": "none"}, "notes_on_the_results": {"notes": ["By Löwdin's projections, Bi's p orbital along the axis of Vzz holds 0.77 electrons, and the two across it 0.78 each on average. These counts move charge from anions to cations, so they compare only between sites with like neighbours, and to about 0.03 electron. In our tests an imbalance of under 0.2 electron followed the gradient poorly."]}, "run_times": {"this_property": ["r²SCAN+rVV10 single point with electric field gradients (11 atoms, 169 k-points, 800 eV cutoff): 2.1 min on 4 vCPUs (Intel Xeon).", "r²SCAN+rVV10 single point (11 atoms, 169 k-points): 59 s on 4 vCPUs (Intel Xeon).", "Together these used 13 vCPU-minutes."]}}